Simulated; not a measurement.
{"formula": "Tl3AlCr2Se6", "space_group": "C2/m", "property": "Bader charges", "method": {"name": "r²SCAN, with Bader's analysis of the density", "program": "our DFT code", "known_error": "In our tests on over 100 crystals, our DFT code's and VASP's mean charges of an element differed by 0.01 e in the median, and by about 0.3 e at most, in perchlorates, where our DFT code's match a calculation with all the electrons."}, "notes": ["A Bader charge is not an oxidation state: in a salt it's usually smaller, and in an alloy it also counts how the atoms share the space.", "Our own script averages the atoms' charges, and gives any maximum of the density on a bond between two like atoms of a non-metal or metalloid to those atoms.", "Electrons between the atoms, as in an electride, count as an atom's unless the density has a maximum there.", "The values leave out spin–orbit coupling.", "The remaining notes are on the crystal's structure and ground state.", "r²SCAN can give a metal moments that are too large, or that the real one lacks, and can choose the wrong order."], "caution": "The crystal's structure or ground state is in some doubt; see the notes after the results.", "values": {"mean_charges_e": {"Tl": 0.55, "Al": 2.21, "Cr": 1.27, "Se": -1.07}, "mean_basin_volumes_Å3": {"Tl": 28.6, "Al": 5.8, "Cr": 11.1, "Se": 28.5}}, "structure": {"cell": {"a": 6.563, "b": 11.372, "c": 7.939, "beta": 106.02}, "sites": [["Tl", "2a", 0, 0, 0], ["Tl", "4g", 0, 0.334, 0], ["Al", "2d", 0, 0.5, 0.5], ["Cr", "4h", 0, 0.1666, 0.5], ["Se", "4i", 0.2269, 0, 0.6781], ["Se", "8j", 0.226, 0.3337, 0.679]], "relaxed_in": "r²SCAN", "starting_structure": "a calculated one from the Alexandria database"}, "ground_state": {"method": "r²SCAN", "program": "our DFT code", "energy_above_hull_meV_per_atom": 36, "magnetic_order": "ferromagnetic", "kind_of_order_is_decided_in_this_method": false}, "notes_on_the_results": {"notes": ["The remaining notes are on the crystal's structure and ground state.", "The magnetic order is undecided, since the lowest states are too close to rank with confidence.", "The ground state's bands, in r²SCAN, touch or overlap only slightly, and that functional can close a real gap.", "Spin–orbit coupling takes the ground state's density of states at the Fermi level from 0.04 to 0.07 per eV per atom."]}, "run_times": {"this_property": ["Our DFT code, r²SCAN single point with Bader charges (12 atoms, 384 k-points, spin-polarised): 58 s on 16 vCPUs (Intel Xeon)."]}}